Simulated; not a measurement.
{"formula": "BiMgPtO6", "space_group": "P4_2nm", "property": "altermagnetism and spin splitting", "method": {"name": "r²SCAN", "program": "dft", "known_error": "Its classing of a given order agreed with a second analysis for all 137 antiferromagnets in our tests, so it is as sure as the calculated order and structure."}, "notes": ["These values belong to the calculated collinear order, which may well not be the real one, and another order would have others.", "The values leave out spin–orbit coupling.", "The remaining notes are on the crystal's structure and ground state.", "Without a U, r²SCAN can turn an insulating oxide or halide with moments into a metal.", "r²SCAN can give a metal moments that are too large, or that the real one lacks, and can choose the wrong order."], "values": {"is_altermagnet": false, "largest_spin_moment_within_a_sphere_μB": 0.27, "best_other_order_less_best_altermagnet_meV_per_magnetic_atom": -22}, "structure": {"cell": {"a": 4.693, "c": 9.614}, "sites": [["Bi", "2a", 0, 0, 0], ["Mg", "2a", 0, 0, 0.3344], ["Pt", "2a", 0, 0, 0.6675], ["O", "4c", 0.1843, 0.1843, 0.5048], ["O", "4c", 0.1931, 0.1931, 0.8225], ["O", "4c", 0.2071, 0.2071, 0.1719]], "relaxed_in": "r²SCAN", "starting_structure": "a calculated one from the Alexandria database"}, "ground_state": {"method": "r²SCAN", "program": "dft", "energy_above_hull_meV_per_atom": 77, "magnetic_order": "antiferromagnetic"}, "notes_on_the_results": {"notes": ["In the calculated order, spins are opposed in all of the Pt–Pt pairs at 4.69 Å and in half at 5.84 Å. The real crystal's pattern can be another.", "It isn't an altermagnet, since a translation takes one spin's atoms to the other's, which makes the two spins' bands the same at every k-point. Of the orders that were searched, the best altermagnet lies 22 meV per Pt higher. That compares the best order of each sort on the structure and k-points of the search's rougher runs, and so leaves out what each gains by relaxing."]}}